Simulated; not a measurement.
{"formula": "LaHIBr", "space_group": "R3m", "property": "one free layer's structure and bands, and the energy to peel it off the crystal", "method": {"name": "r²SCAN+rVV10, with HSE06 for the gap that is marked so", "program": "dft", "known_error": "In our tests its exfoliation energies lay within the wide scatter of measurements for three crystals and 35% under the one measurement for a fourth, the gaps of 11 monolayers were on average a fifth narrower than tunnelling spectra give on a substrate (which itself narrows them), and the ionisation energies of three dichalcogenides were within 0.15 eV of the usual values on a substrate, so that with the narrow gaps their affinities came out 0.4 to 0.6 eV too large, while wide-gap BN's ionisation energy was 1.5 eV too small. Those tests were all without HSE06."}, "notes": ["Here k is in the reciprocal vectors of the layer's cell.", "The layer is polar, so its ionisation energies and affinities are for its lower face and then its upper one, by the heights in its structure.", "The layer's other figures leave out spin–orbit coupling.", "The shortest contact between the crystal's layers is I–Br.", "The layer was relaxed with about 14 Å of vacuum between its images, keeping its symmetry, and wasn't tested for distortions or unstable vibrations. Its cell is converged to about 0.3% by its stress, with any steps made between relaxations in fixed cells.", "The space group and the ground state are the bulk crystal's, as are the sizes of the errors in the later notes, though their warnings about the method hold for the layer too.", "The remaining notes are on the crystal's structure and ground state.", "The gap of a halide in r²SCAN+rVV10 is typically 25 to 35% too narrow, by our tests.", "With spin–orbit coupling a gap in r²SCAN+rVV10 is usually too narrow, so it needn't be nearer the real one than the gap without."], "caution": "Some of these results are doubtful; see the notes after them.", "values": {"exfoliation_energy_meV_per_Å2": 13.0, "exfoliation_energy_meV_per_atom": 49, "layer_band_gap_eV": 3.74, "layer_gap_is_direct": null, "layer_least_direct_gap_eV": 3.8, "layer_least_direct_gap_at": "a point near k = (0.04, 0.02)", "layer_band_gap_hse06_eV": 4.51, "layer_band_gap_with_spin_orbit_eV": 3.51, "layer_ionisation_energy_eV": [6.95, 6.89], "layer_electron_affinity_eV": [3.21, 3.15], "layer_step_in_vacuum_level_eV": 0.06, "layer_magnetic_order": "none", "layer_thickness_between_outermost_nuclei_Å": 4.13, "layer_strain_when_freed_percent": 0.0, "layer_spacing_in_the_crystal_Å": 7.39, "shortest_contact_between_layers_Å": 4.06}, "structure": {"free_layer": {"layer_group_in_its_standard_setting": "p3m1", "cell": {"a": 4.158, "b": 4.158, "gamma": 120.0}, "columns": ["element", "x", "y", "height_Å"], "atoms": [["La", 0.3333, 0.6667, -0.148], ["H", 0.6667, 0.3333, -0.113], ["I", 0.0, 0.0, 2.064], ["Br", 0.0, 0.0, -2.064]], "relaxed_in": "r²SCAN+rVV10"}, "bulk_crystal": {"cell": {"a": 4.158, "c": 22.18}, "sites": [["La", "3a", 0, 0, 0], ["H", "3a", 0, 0, 0.3348], ["I", "3a", 0, 0, 0.7662], ["Br", "3a", 0, 0, 0.5803]], "relaxed_in": "r²SCAN+rVV10", "starting_structure": "a calculated one from the Alexandria database"}}, "ground_state": {"method": "r²SCAN+rVV10", "program": "dft", "energy_above_hull_meV_per_atom": 3, "magnetic_order": "none"}, "notes_on_the_results": {"notes": ["The layer's gap comes out indirect, with its valence top at a point near k = (0.07, 0.04) and its conduction bottom at Γ, but by under 0.1 eV, too little for the method to settle.", "In HSE06, by the DFT code, at the same positions and without spin–orbit coupling or a dipole correction, the layer's gap is 4.51 eV, direct or nearly so. The crystal's gap in HSE06 is 4.33 eV.", "In the DFT code's r²SCAN+rVV10, with no dipole correction, the layer's gap is 3.51 eV with spin–orbit coupling and 3.74 eV without."]}, "run_times": {"this_property": ["r²SCAN+rVV10 single point, 7 runs (4 atoms): from 6 s (36 k-points, cell with vacuum) to 13 s (144 k-points) on 4 vCPUs (Intel Xeon), summing to 65 s.", "r²SCAN+rVV10 relaxation in a fixed cell, 3 runs (4 atoms): from 11 s (144 k-points, 2 steps) to 13 s (36 k-points, cell with vacuum, 4 steps) on 4 vCPUs (Intel Xeon), summing to 36 s.", "r²SCAN+rVV10 single point with band energies, 6 runs (4 atoms, 36 k-points, cell with vacuum): from 8 s (bands at 12 k-points) to 13 s (bands at 50 k-points) on 4 vCPUs (Intel Xeon), summing to 64 s.", "HSE06 single point with band energies, 2 runs (4 atoms): 7 s (49 k-points, bands at 5 k-points) and 14 s (25 k-points, bands at 4 k-points, cell with vacuum) on 16 vCPUs (AMD EPYC).", "r²SCAN+rVV10+SOC single point with band energies (4 atoms, 36 k-points, bands at 11 k-points, cell with vacuum): 15 s on 4 vCPUs (Intel Xeon).", "r²SCAN+rVV10+SOC single point with band energies (4 atoms, 36 k-points, with a search for the band edges over many further k-points, cell with vacuum): 6 s on 16 vCPUs (AMD EPYC).", "Together these used 19 vCPU-minutes."]}}